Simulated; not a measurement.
{"formula": "Cu2NiF9", "space_group": "C2", "property": "electric field gradients and quadrupole couplings", "method": {"name": "r²SCAN+U (U = 2.4 eV on Ni)", "program": "our DFT code", "known_error": "In our tests on 74 crystals, none a known magnet or with a U, 83 quadrupole couplings lay typically 10% from the measured ones, but small ones can be far off, and in four salts with nearly degenerate d orbitals Fe's Mössbauer splittings were mostly 1.6 to 3 times too large."}, "notes": ["The gradients are for atoms at rest. Vzz is the tensor's principal value of largest size. A coupling is the size of eQVzz/h, for the isotope's tabulated quadrupole moment Q (Stone, IAEA, INDC(NDS)-0833, 2021). A site's number counts its element's sites in the structure's order.", "The gradient at Ni is less sure than the known error says. In our repeats of gradients over 0.3 × 10²¹ V/m² that passed our other checks, our DFT code's and VASP's sizes differed by over a quarter at 17 of 48 sites of Ni and 12 of 44 of Ir, against 4% of all others.", "The gradients are those of the magnetic state, whose order, uneven filling of the orbitals or slight distortion can give a site a gradient or an asymmetry that the structure's symmetry forbids. Where it makes a site's atoms differ, the largest is given. An NQR line leaves out the hyperfine field of that order, which would split it.", "The remaining notes are on the crystal's structure and ground state.", "The crystal's structure is within 0.1 Å of space group P321.", "r²SCAN+U can choose the wrong magnetic order, or give one to a crystal that really has none.", "With a U, an order of the d orbitals can distort a crystal far more than it really does."], "caution": "The crystal's structure or ground state is in some doubt; see the notes after the results.", "values": {"sites": {"Cu": {"Vzz_1e21_V_per_m2": 0.81, "asymmetry": 0.13, "Vzz_axis": "towards a neighbouring F", "isotope": "63Cu", "quadrupole_coupling_size_MHz": 4.32, "highest_NQR_line_MHz": 2.17}, "Ni": {"Vzz_1e21_V_per_m2": -15.6, "asymmetry": 0.18, "isotope": "61Ni", "quadrupole_coupling_size_MHz": 61.2, "highest_NQR_line_MHz": 30.8}, "F1": {"Vzz_1e21_V_per_m2": 25.5, "asymmetry": 0.02}, "F2": {"Vzz_1e21_V_per_m2": 22.2, "asymmetry": 0.12}, "F3": {"Vzz_1e21_V_per_m2": 22.6, "asymmetry": 0.06}, "F4": {"Vzz_1e21_V_per_m2": 21.4, "asymmetry": 0.23}, "F5": {"Vzz_1e21_V_per_m2": 25.1, "asymmetry": 0.02}}}, "structure": {"cell": {"a": 9.141, "b": 5.261, "c": 6.495, "beta": 90.28}, "sites": [["Cu", "4c", 0.1671, 0, 0.665], ["Ni", "2a", 0, 0.4992, 0], ["F", "2b", 0, 0.9777, 0.5], ["F", "4c", 0.0801, 0.2425, 0.8347], ["F", "4c", 0.0934, 0.7423, 0.8323], ["F", "4c", 0.1633, 0.5143, 0.1708], ["F", "4c", 0.2379, 0.2637, 0.5012]], "relaxed_in": "r²SCAN+U (U = 2.4 eV on Ni)", "starting_structure": "a calculated one, made by putting other elements into a structure from the Materials Project or the Crystallography Open Database and relaxing it with the learned potential PET-OMat"}, "ground_state": {"method": "r²SCAN+U", "program": "our DFT code", "energy_above_hull_meV_per_atom": 58, "magnetic_order": "antiferromagnetic"}, "notes_on_the_results": {"notes": ["Among the atoms of Cu, Vzz lies along 2 different directions.", "By Löwdin's projections, Cu's d orbitals hold 8.74 electrons, and dxy + dx²−y² − (dxz + dyz)/2 − dz² is +0.01, with z along the axis of Vzz. These counts move charge from anions to cations, so they compare only between sites with like neighbours, and to about 0.03 electron. A positive imbalance makes Vzz more positive, but uneven p orbitals, which aren't counted, often outweigh it.", "The remaining notes are on the crystal's structure and ground state.", "The crystal's relaxation began in space group P321 with 12 atoms in the primitive cell, and didn't keep that symmetry.", "The electrons with a U may settle in several states, and this is the lowest that a search found in this cell.", "The crystal has moments on Cu, which has no U, and in our tests on such compounds the gap in r²SCAN+U was typically a third of HSE06's."]}, "run_times": {"this_property": ["Our DFT code, r²SCAN+U single point with electric field gradients (24 atoms, 120 k-points, spin-polarised): 44 s on 16 vCPUs (AMD EPYC).", "Our DFT code, r²SCAN+U single point (24 atoms, 120 k-points, spin-polarised): 45 s on 16 vCPUs (AMD EPYC).", "Together these used 24 vCPU-minutes."]}}